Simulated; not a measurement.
{"formula": "Y2MgPdO6", "space_group": "P2_1/c", "property": "Seebeck coefficient against doping and temperature", "of": {"carriers": "electrons"}, "method": {"name": "Boltzmann equation at a constant relaxation time, on HSE06's bands with spin–orbit coupling, as our own script fitted them to its levels and r²SCAN's", "program": "The DFT code and BoltzTraP2 26.3.1", "known_error": "In our only tests with gaps over 1 eV in r²SCAN, on three oxides and TiCoSb, whose gaps reach 2.2 eV, it fell short of all 14 measured coefficients, typically by a third."}, "notes": ["BoltzTraP2 interpolated the bands from 169 k-points that symmetry leaves distinct, and misses further points near the edges by about 1 meV.", "Each mass is that of one parabolic band with as many electrons and the same conductivity or Seebeck coefficient.", "The values without an axis are for grains of all orientations side by side. In so low a symmetry the axes are the conductivity's principal ones, which are found anew at each doping and temperature.", "While one sign of carrier conducts, the coefficient depends on how the relaxation time changes with energy, and not on its length. The second set of values has scattering in proportion to the density of states, which in doped crystals missed measurements by more, nearly always falling short, and sometimes had the wrong sign.", "Doping only moves the Fermi level in the static crystal's bands, which is crude at 10²¹ per cm³. Phonon drag and polarons are left out, and whether the crystal can be so doped or so heated isn't calculated.", "The remaining notes are on the crystal's structure and ground state.", "In our tests on compounds of Rh, Ir, Pd, Pt or Au with oxygen or a halogen, the gap in r²SCAN was typically 30 to 50% narrower than HSE06's, which may itself be too wide."], "caution": "Some of these results are doubtful; see the notes after them.", "structure": {"cell": {"a": 5.297, "b": 5.638, "c": 9.262, "beta": 124.62}, "sites": [["Y", "4e", 0.2697, 0.0723, 0.7491], ["Mg", "2a", 0, 0, 0], ["Pd", "2d", 0.5, 0, 0.5], ["O", "4e", 0.1364, 0.044, 0.2532], ["O", "4e", 0.2502, 0.6927, 0.0576], ["O", "4e", 0.3743, 0.1991, 0.06]], "relaxed_in": "r²SCAN", "starting_structure": "a calculated one from the Alexandria database"}, "values": {"net_doping_per_cm3": [1e+18, 1e+19, 1e+20, 1e+21], "seebeck_coefficient_microvolt_per_K": {"300 K": [-679, -481, -286, -114], "600 K": [-763, -564, -367, -176], "900 K": [-802, -603, -405, -209]}, "seebeck_coefficient_with_scattering_by_density_of_states_microvolt_per_K": {"300 K": [-618, -420, -228, -65], "600 K": [-707, -508, -311, -125], "900 K": [-756, -558, -360, -167]}, "seebeck_coefficient_by_axis_microvolt_per_K": {"best conducting": {"300 K": [-687, -489, -295, -126], "600 K": [-776, -578, -380, -190], "900 K": [-812, -614, -416, -218]}, "second": {"300 K": [-671, -473, -279, -108], "600 K": [-748, -550, -352, -158], "900 K": [-784, -585, -387, -190]}, "third": {"300 K": [-664, -466, -268, -81], "600 K": [-731, -533, -335, -143], "900 K": [-778, -580, -382, -188]}}, "conductivity_over_relaxation_time_1e18_per_ohm_m_s": {"300 K": [0.011, 0.11, 1.0, 9.4], "600 K": [0.0083, 0.083, 0.82, 7.5], "900 K": [0.0064, 0.064, 0.64, 5.9]}, "conductivity_over_relaxation_time_by_axis_1e18_per_ohm_m_s": {"best conducting": {"300 K": [0.018, 0.18, 1.8, 17], "600 K": [0.016, 0.15, 1.5, 15], "900 K": [0.013, 0.13, 1.3, 12]}, "second": {"300 K": [0.0072, 0.071, 0.7, 6.1], "600 K": [0.0052, 0.052, 0.51, 4.5], "900 K": [0.0037, 0.037, 0.37, 3.3]}, "third": {"300 K": [0.0067, 0.067, 0.65, 5.0], "600 K": [0.0043, 0.043, 0.42, 3.4], "900 K": [0.0029, 0.029, 0.28, 2.4]}}, "fermi_level_above_the_conduction_band_bottom_eV": {"300 K": [-0.14, -0.08, -0.02, 0.07], "600 K": [-0.34, -0.22, -0.1, 0.04], "900 K": [-0.57, -0.39, -0.21, -0.02]}, "conductivity_mass_in_electron_masses": {"300 K": [2.7, 2.7, 2.7, 3.0], "600 K": [3.4, 3.4, 3.4, 3.8], "900 K": [4.4, 4.4, 4.4, 4.8]}, "seebeck_mass_in_electron_masses": {"300 K": [4.2, 4.2, 4.2, 4.2], "600 K": [4.0, 4.0, 4.0, 3.9], "900 K": [3.6, 3.6, 3.6, 3.5]}, "highest_power_factor_over_relaxation_time_1e10_W_per_m_K2_s": {"300 K": 13, "600 K": 23, "900 K": 26}, "doping_at_that_power_factor_per_cm3": {"300 K": 6e+20, "600 K": 1e+21, "900 K": 1e+21}, "seebeck_coefficient_at_that_power_factor_microvolt_per_K": {"300 K": -149, "600 K": -176, "900 K": -209}, "gap_of_these_bands_eV": 3.45}, "ground_state": {"method": "r²SCAN", "program": "dft", "energy_above_hull_meV_per_atom": 10, "magnetic_order": "none"}, "notes_on_the_results": {"notes": ["The bands are r²SCAN's, corrected by a fit to HSE06's own levels at 53 k-points. Near the edges the fit misses a point that is left out of it by about 9 meV, on average.", "The bands have a gap of 3.45 eV, against a gap of 2.11 eV in r²SCAN with spin–orbit coupling.", "Within 0.3 eV of their bottom, the conduction bands have minima at the zone-boundary point k = (0.5, 0.5, −0.5) (one valley, shared by 2 bands) and at Γ (one valley, 0.19 eV higher). Here k is in the reciprocal axes of the conventional cell. Valleys with a barrier of under 15 meV between them count as one.", "The highest power factor is sought among the dopings of 10¹⁷ to 10²¹ per cm³ that give the coefficient the carriers' own sign, and leave the Fermi level within 0.5 eV of the gap. At 600 and 900 K it is still rising at one of those limits."]}, "run_times": {"this_property": ["r²SCAN+SOC single point with band energies, 5 runs (20 atoms, 48 k-points): from 12 s (bands at 11 k-points) to 50 s (bands at 55 k-points) on 16 vCPUs, summing to 2.1 min.", "Gaussian-process model of a hybrid's correction to the bands, 4 runs: 1 to 3 s each on 4 vCPUs (Intel Xeon), summing to 8 s.", "HSE06+SOC single point with band energies, 6 runs (20 atoms, 24 k-points, light settings): from 51 s (bands at 6 k-points) to 2.5 min (bands at 9 k-points) on 32 vCPUs, summing to 11 min.", "BoltzTraP2, band interpolation and Boltzmann transport (20 atoms, 15 bands, 169 irreducible k-points): 5 s on 4 vCPUs (Intel Xeon).", "BoltzTraP2, band interpolation and search for valleys (20 atoms, 15 bands, 169 irreducible k-points): 2 s on 4 vCPUs (Intel Xeon).", "Together these used 6.3 vCPU-hours."]}}